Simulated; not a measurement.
{"material": "ScB₁₂ on c-BN(110)", "family": "contacts to nitride semiconductors", "design": {"semiconductor": "c-BN", "face": "(110)", "contact": "ScB12"}, "name": "ScB₁₂ on c-BN(110)", "semiconductor": "c-BN", "semiconductor_face": "(110)", "contact": "ScB12", "contact_structure": "relaxed from COD 1511397", "contact_space_group": "Fm-3m", "spin": "none, so any magnetic order is left out", "terminating_element": null, "segregated_element": null, "method": "Periodic cells of alternating semiconductor and contact, each with two interfaces and its own orientation of the contact, which takes the strain. The learned potential PET-MAD chose each cell's endings and arrangement. Our DFT code then relaxed all but the semiconductor's middle in r²SCAN (PAW, 480 eV). A barrier joins r²SCAN's Fermi level to the bulk's HSE06 band edges through the electrostatic potential in that middle, with spin–orbit coupling in the valence edge. It and the interface energy are means of the cell's two interfaces. The interface energy is against the bulk semiconductor and the strained contact, whose strain energy is the learned potential's, at the chemical potentials given, which are in the middle of any range that is left free, and against the pure element for any added atoms. That with no reservoir has each cell at the potentials that favour it least, of those that the two crystals allow. A relaxation has settled once its forces are under 0.12 eV/Å and the next step promises under 0.03 eV, or once they are under 0.35 eV/Å and two steps have gained under 0.03 eV.", "check_against_measurements": {"summary": "This method failed its comparison with measurements on such contacts. Against published electron barriers of 13 contacts on GaN and AlN, it was 1.16 eV off (root mean square), though studies of n-type and p-type layers differ by more than that among themselves. Within one study, the difference between two contacts was 1.00 eV off, which is worse than the 0.42 eV of predicting none. AlGaN₂, BN, most compounds and interface energies are unchecked. That comparison came before the search was made to favour stoichiometric faces, and a rerun of most of its cases was still worse than predicting none. The calculated gaps of GaN and AlN are 3.15 and 5.61 eV, against a measured 3.43 (Liu et al., MRS Proceedings) and 6.02 (Physical Review B 82, 075208, 2010). So these values are this method's, and aren't known to be a real contact's.", "properties": {}}, "notes": ["every interface is clean and at 0 K; the search lets the outer 3 to 4 Å of each crystal mix, which for a reactive metal can take up most or all of the contact, as that may be only 11 Å thick", "the search is short and can miss the lowest arrangement, and the barriers have no image lowering or band bending", "the k-mesh is shifted to leave out the zone's centre, so states at a band's very edge aren't sampled; a negative barrier means that the Fermi level lies in the band, and its size is rough", "VASP supplied the band edges' small steps from the k-mesh to the true extrema, and the spin–orbit shift", "in choosing the cells, any more or less N than a stoichiometric face has was priced at whichever end of the semiconductor's range of chemical potentials favours it least"], "electron_barrier_eV": 2.52, "hole_barrier_eV": 3.26, "hse06_band_gap_eV": 5.78, "interface_energy_J_per_m2": 3.46, "interface_energy_with_no_reservoir_J_per_m2": 3.5, "values_are": "means over the cells", "cells_without_a_result": 0, "barrier_standard_error_eV": 0.57, "barrier_standard_error_is": "from these cells' scatter", "chemical_potentials_against_the_elements_eV": {"B": -0.12, "N": -2.52, "Sc": -1.49}, "cells": [{"contact_face": "(100)", "contact_strains_percent": [3.6, -2.3], "area_angstrom2": 55.4, "formula": "B178N84Sc8", "electron_barrier_eV": 1.94, "hole_barrier_eV": 3.84, "interface_energy_J_per_m2": 3.53, "k_mesh": [4, 4, 1], "largest_force_eV_per_angstrom": 0.323, "relaxation_settled": true, "thickest_mixed_layer_angstrom": 0.0, "contact_atoms": 102, "contact_atoms_over_3.6_angstrom_from_the_semiconductors": 66, "structure_from_the_learned_potential": {"lattice_angstrom": [[0.0, 7.227, 0.0], [-7.665, 0.0, 0.0], [-1.298, -1.802, 32.971]], "species": ["B", "B", "B", "B", "B", "B", "B", "B", "B", "B", "Sc", "Sc", "B", "B", "B", "B", "B", "B", "B", "B", "B", "B", "B", "B", "B", "B", "N", "B", "N", "N", "B", "N", "N", "N", "B", "B", "B", "N", "B", "B", "N", "N", "B", "N", "B", "N", "N", "B", "B", "B", "N", "B", "N", "B", "N", "N", "N", "N", "B", "B", "B", "N", "B", "N", "B", "N", "N", "B", "B", "N", "B", "N", "B", "N", "N", "N", "N", "N", "N", "B", "B", "B", "B", "B", "B", "N", "N", "N", "N", "N", "N", "B", "B", "B", "B", "B", "B", "N", "N", "N", "N", "N", "N", "B", "B", "B", "B", "B", "B", "N", "N", "N", "N", "N", "N", "B", "B", "B", "B", "B", "B", "N", "N", "N", "N", "N", "N", "B", "B", "B", "B", "B", "B", "N", "N", "N", "N", "N", "N", "B", "B", "B", "B", "B", "B", "B", "N", "B", "B", "B", "N", "N", "N", "N", "N", "B", "B", "B", "B", "B", "N", "N", "N", "N", "B", "B", "N", "N", "B", "B", "B", "N", "B", "N", "N", "N", "N", "B", "B", "B", "N", "B", "B", "B", "N", "N", "N", "B", "N", "N", "B", "N", "B", "B", "B", "B", "B", "B", "B", "B", "B", "B", "B", "B", "B", "B", "Sc", "Sc", "B", "B", "B", "B", "B", "B", "B", "B", "B", "B", "B", "B", "B", "B", "B", "B", "B", "B", "Sc", "Sc", "B", "B", "B", "B", "B", "B", "B", "B", "B", "B", "B", "B", "B", "B", "B", "B", "B", "B", "B", "B", "B", "B", "B", "B", "Sc", "Sc", "B", "B", "B", "B", "B", "B", "B", "B", "B", "B", "B", "B", "B", "B", "B", "B"], "cartesian_positions_angstrom": [[-5.772, 1.412, -12.39], [-0.851, 3.828, -12.37], [-2.155, 4.957, -12.197], [-0.816, 6.072, -12.31], [-4.634, -0.036, -11.956], [-3.452, 1.351, -12.215], [-4.695, 2.771, -11.842], [-7.134, 4.928, -12.106], [-6.12, 0.401, -11.1], [-7.161, 6.346, -11.124], [-4.093, 4.94, -10.648], [-0.87, 1.236, -11.255], [-6.272, 2.303, -10.951], [-1.894, 3.621, -10.974], [-3.26, 0.248, -10.841], [-7.637, 3.579, -10.912], [-1.94, 6.229, -10.883], [-3.252, 2.418, -10.8], [-4.796, 7.134, -10.089], [-4.86, 2.728, -9.955], [-7.1, 4.984, -9.971], [-0.474, 6.317, -9.768], [-1.208, 4.765, -9.764], [-5.778, 1.294, -9.649], [-3.918, 1.322, -9.578], [-5.062, 3.641, -8.454], [-6.457, 4.446, -8.47], [-0.095, 0.012, -8.37], [-6.345, 0.832, -8.318], [-3.794, 4.489, -8.318], [-5.054, 7.159, -8.295], [-1.284, 0.944, -8.224], [-1.299, 4.328, -8.295], [-3.776, 0.854, -8.16], [-7.653, 3.699, -8.04], [-2.601, 3.741, -8.003], [-2.48, 0.216, -7.977], [-5.119, 2.702, -7.082], [-6.401, 5.422, -7.067], [-6.347, 1.76, -7.067], [-5.109, 6.254, -7.067], [0.001, 6.299, -7.036], [-3.834, 5.398, -7.043], [-2.53, 6.292, -7.042], [-1.272, 1.811, -6.995], [-7.634, 2.666, -7.026], [-2.575, 2.698, -6.981], [-3.858, 1.823, -6.975], [-1.253, 5.44, -6.97], [-5.11, 3.601, -5.776], [-6.388, 4.497, -5.775], [-5.102, -0.026, -5.751], [-6.373, 0.872, -5.768], [-7.661, -0.004, -5.747], [-3.831, 4.505, -5.744], [-3.83, 0.892, -5.728], [-1.271, 4.506, -5.718], [-1.275, 0.905, -5.716], [-7.651, 3.609, -5.702], [-2.545, 0.008, -5.687], [-2.561, 3.624, -5.678], [-5.111, 2.711, -4.487], [-6.378, 1.795, -4.477], [-5.1, 6.313, -4.478], [-6.381, 5.423, -4.469], [0.003, 6.319, -4.477], [-7.664, 2.699, -4.47], [-3.833, 5.407, -4.46], [-3.843, 1.8, -4.451], [-2.552, 6.31, -4.464], [-1.278, 1.8, -4.44], [-2.559, 2.703, -4.458], [-1.266, 5.423, -4.434], [-1.278, 4.517, -3.194], [-1.278, 0.903, -3.194], [-6.387, 4.517, -3.194], [-6.387, 0.903, -3.194], [-3.832, 4.517, -3.194], [-3.832, 0.903, -3.194], [0.0, 0.0, -3.194], [0.0, 3.613, -3.194], [-5.11, 0.0, -3.194], [-5.11, 3.613, -3.194], [-2.555, 0.0, -3.194], [-2.555, 3.613, -3.194], [0.0, 6.323, -1.916], [0.0, 2.71, -1.916], [-5.11, 6.323, -1.916], [-5.11, 2.71, -1.916], [-2.555, 6.323, -1.916], [-2.555, 2.71, -1.916], [-6.387, 1.807, -1.916], [-6.387, 5.42, -1.916], [-3.832, 1.807, -1.916], [-3.832, 5.42, -1.916], [-1.278, 1.807, -1.916], [-1.278, 5.42, -1.916], [-6.387, 0.903, -0.639], [-6.387, 4.517, -0.639], [-3.832, 0.903, -0.639], [-3.832, 4.517, -0.639], [-1.278, 0.903, -0.639], [-1.278, 4.517, -0.639], [-5.11, 3.613, -0.639], [-5.11, 7.227, -0.639], [-2.555, 3.613, -0.639], [-2.555, 7.227, -0.639], [0.0, 3.613, -0.639], [0.0, 7.227, -0.639], [-5.11, 2.71, 0.639], [-5.11, 6.323, 0.639], [-2.555, 2.71, 0.639], [-2.555, 6.323, 0.639], [-7.665, 2.71, 0.639], [-7.665, 6.323, 0.639], [-3.832, 5.42, 0.639], [-3.832, 1.807, 0.639], [-1.278, 5.42, 0.639], [-1.278, 1.807, 0.639], [-6.387, 5.42, 0.639], [-6.387, 1.807, 0.639], [-3.832, 4.517, 1.916], [-3.832, 0.903, 1.916], [-1.278, 4.517, 1.916], [-1.278, 0.903, 1.916], [-6.387, 4.517, 1.916], [-6.387, 0.903, 1.916], [-2.555, 0.0, 1.916], [-2.555, 3.613, 1.916], [0.0, 0.0, 1.916], [0.0, 3.613, 1.916], [-5.11, 0.0, 1.916], [-5.11, 3.613, 1.916], [-2.555, 6.323, 3.194], [-2.555, 2.71, 3.194], [0.0, 6.323, 3.194], [0.0, 2.71, 3.194], [-5.11, 6.323, 3.194], [-5.11, 2.71, 3.194], [-1.278, 1.807, 3.194], [-1.278, 5.42, 3.194], [-6.387, 1.807, 3.194], [-6.387, 5.42, 3.194], [-3.832, 1.807, 3.194], [-3.832, 5.42, 3.194], [-2.544, -0.002, 4.445], [-3.838, 4.515, 4.455], [-5.115, 3.606, 4.446], [-2.56, 3.606, 4.448], [-5.118, -0.003, 4.463], [-3.828, 0.893, 4.467], [-1.28, 0.904, 4.474], [-6.396, 0.893, 4.48], [-1.277, 4.506, 4.472], [-6.39, 4.51, 4.488], [-7.672, 0.001, 4.466], [-7.659, 3.596, 4.474], [-3.842, 5.427, 5.686], [-3.832, 1.811, 5.697], [-1.266, 5.423, 5.707], [-5.122, 2.7, 5.723], [-2.556, 2.713, 5.731], [-2.557, 6.316, 5.737], [-5.105, 6.324, 5.753], [-6.393, 1.78, 5.75], [-1.277, 1.794, 5.752], [-7.661, 2.688, 5.773], [-0.003, 6.317, 5.775], [-6.39, 5.419, 5.771], [-5.132, 3.626, 6.979], [-2.538, 0.024, 6.985], [-3.847, 4.501, 6.992], [-2.553, 3.614, 7.014], [-1.263, 4.48, 7.035], [-3.813, 0.874, 7.059], [-6.388, 0.838, 7.061], [-1.284, 0.88, 7.046], [-5.116, 7.214, 7.055], [-7.636, 3.582, 7.071], [-0.015, 0.013, 7.066], [-6.394, 4.514, 7.08], [-3.763, 2.018, 7.998], [-3.888, 5.554, 8.003], [-1.273, 5.52, 8.04], [-5.056, 2.663, 8.169], [-2.57, 2.752, 8.245], [-2.587, 6.144, 8.307], [-6.338, 1.742, 8.29], [-5.072, 6.31, 8.332], [-7.632, 2.65, 8.323], [-1.381, 1.817, 8.383], [-0.076, 6.267, 8.468], [-6.341, 5.457, 8.465], [-5.194, 3.134, 9.586], [-7.058, 3.108, 9.656], [-2.484, 6.572, 9.78], [-1.745, 0.892, 9.786], [-0.711, 6.778, 9.98], [-6.136, 4.538, 9.964], [-6.081, 1.718, 10.088], [-4.531, 4.234, 10.807], [-4.548, 2.05, 10.853], [-3.224, 0.812, 10.884], [-1.255, 5.382, 10.934], [-3.182, 5.441, 10.989], [-7.552, 4.116, 10.954], [-2.156, 3.044, 11.256], [-5.399, 6.755, 10.687], [-0.772, 0.921, 11.137], [-7.404, 2.21, 11.105], [-0.759, 6.732, 12.123], [-5.976, 4.578, 11.85], [-4.734, 3.156, 12.214], [-5.925, 1.781, 11.965], [-2.098, 0.662, 12.321], [-3.434, 6.775, 12.209], [-2.14, 5.63, 12.386], [-7.071, 3.227, 12.393], [-7.344, 6.74, 13.439], [-3.398, 3.156, 13.331], [-5.942, 5.792, 13.12], [-2.112, 1.884, 13.529], [-5.952, 0.533, 13.169], [-2.113, 4.416, 13.593], [-4.538, 6.775, 13.528], [-0.788, 3.157, 13.445], [-1.998, 6.774, 14.665], [-6.063, 3.131, 14.824], [-4.848, 0.93, 14.57], [-0.737, 4.295, 14.74], [-7.086, 5.413, 14.572], [-3.57, 2.129, 14.703], [-7.126, 0.843, 14.57], [-3.584, 4.148, 14.714], [-4.866, 5.354, 14.551], [-0.758, 1.98, 14.715], [-4.565, 6.754, 15.612], [-0.881, 3.134, 16.048], [-5.965, 0.711, 15.884], [-2.134, 4.402, 15.848], [-5.951, 5.568, 15.892], [-2.134, 1.887, 15.862], [-7.292, 6.746, 15.741], [-3.35, 3.138, 16.123], [-7.29, 3.134, 17.234], [-3.36, 6.751, 16.86], [-5.95, 1.96, 17.081], [-2.134, 5.508, 17.116], [-5.963, 4.321, 17.089], [-2.133, 0.78, 17.134], [-4.559, 3.142, 17.378], [-0.871, 6.747, 16.935], [-2.003, 3.16, 18.314], [-6.068, 6.748, 18.127], [-4.856, 4.547, 18.412], [-0.74, 0.68, 18.245], [-7.09, 1.8, 18.399], [-3.576, 5.742, 18.278], [-7.131, 4.458, 18.403], [-3.594, 0.535, 18.266], [-4.873, 1.741, 18.434], [-0.764, 5.595, 18.273], [-4.546, 3.164, 19.446], [-0.799, 6.771, 19.535], [-5.958, 4.138, 19.814], [-2.124, 0.812, 19.389], [-5.949, 2.182, 19.861], [-2.12, 5.493, 19.454], [-7.357, 3.125, 19.536], [-3.406, 6.769, 19.645]]}, "structure_relaxed_in_r2scan": {"lattice_angstrom": [[0.0, 7.227, 0.0], [-7.665, 0.0, 0.0], [-1.274, -1.831, 32.991]], "species": ["B", "B", "B", "B", "B", "B", "B", "B", "B", "B", "Sc", "Sc", "B", "B", "B", "B", "B", "B", "B", "B", "B", "B", "B", "B", "B", "B", "N", "B", "N", "N", "B", "N", "N", "N", "B", "B", "B", "N", "B", "B", "N", "N", "B", "N", "B", "N", "N", "B", "B", "B", "N", "B", "N", "B", "N", "N", "N", "N", "B", "B", "B", "N", "B", "N", "B", "N", "N", "B", "B", "N", "B", "N", "B", "N", "N", "N", "N", "N", "N", "B", "B", "B", "B", "B", "B", "N", "N", "N", "N", "N", "N", "B", "B", "B", "B", "B", "B", "N", "N", "N", "N", "N", "N", "B", "B", "B", "B", "B", "B", "N", "N", "N", "N", "N", "N", "B", "B", "B", "B", "B", "B", "N", "N", "N", "N", "N", "N", "B", "B", "B", "B", "B", "B", "N", "N", "N", "N", "N", "N", "B", "B", "B", "B", "B", "B", "B", "N", "B", "B", "B", "N", "N", "N", "N", "N", "B", "B", "B", "B", "B", "N", "N", "N", "N", "B", "B", "N", "N", "B", "B", "B", "N", "B", "N", "N", "N", "N", "B", "B", "B", "N", "B", "B", "B", "N", "N", "N", "B", "N", "N", "B", "N", "B", "B", "B", "B", "B", "B", "B", "B", "B", "B", "B", "B", "B", "B", "Sc", "Sc", "B", "B", "B", "B", "B", "B", "B", "B", "B", "B", "B", "B", "B", "B", "B", "B", "B", "B", "Sc", "Sc", "B", "B", "B", "B", "B", "B", "B", "B", "B", "B", "B", "B", "B", "B", "B", "B", "B", "B", "B", "B", "B", "B", "B", "B", "Sc", "Sc", "B", "B", "B", "B", "B", "B", "B", "B", "B", "B", "B", "B", "B", "B", "B", "B"], "cartesian_positions_angstrom": [[-5.785, 1.468, -12.396], [-0.87, 3.821, -12.376], [-2.153, 5.03, -12.203], [-0.863, 6.188, -12.351], [-4.679, 0.018, -11.963], [-3.519, 1.424, -12.239], [-4.739, 2.844, -11.832], [-7.206, 4.999, -12.195], [-6.155, 0.448, -11.11], [-7.169, 6.37, -11.157], [-4.01, 4.983, -10.644], [-0.905, 1.312, -11.359], [-6.292, 2.345, -10.948], [-1.908, 3.665, -10.965], [-3.274, 0.3, -10.877], [-7.602, 3.627, -10.934], [-1.978, 6.321, -10.946], [-3.258, 2.487, -10.812], [-4.826, 7.181, -10.121], [-4.883, 2.761, -9.949], [-7.139, 4.982, -9.972], [-0.464, 6.32, -9.8], [-1.237, 4.797, -9.763], [-5.784, 1.323, -9.662], [-3.936, 1.36, -9.607], [-5.072, 3.665, -8.459], [-6.462, 4.487, -8.436], [-0.099, 0.019, -8.408], [-6.362, 0.862, -8.319], [-3.794, 4.511, -8.305], [-5.063, 7.185, -8.309], [-1.302, 0.945, -8.253], [-1.309, 4.381, -8.269], [-3.772, 0.88, -8.181], [-7.665, 3.73, -8.053], [-2.606, 3.747, -8.031], [-2.49, 0.206, -8.028], [-5.117, 2.714, -7.074], [-6.405, 5.437, -7.091], [-6.363, 1.789, -7.084], [-5.106, 6.276, -7.064], [-0.008, 6.315, -7.04], [-3.836, 5.41, -7.061], [-2.539, 6.311, -7.04], [-1.276, 1.813, -7.038], [-7.654, 2.691, -7.029], [-2.57, 2.707, -6.991], [-3.854, 1.832, -6.997], [-1.263, 5.451, -7.005], [-5.113, 3.607, -5.783], [-6.387, 4.509, -5.78], [-5.116, -0.015, -5.764], [-6.384, 0.891, -5.771], [-7.664, -0.006, -5.764], [-3.834, 4.518, -5.742], [-3.838, 0.9, -5.735], [-1.272, 4.517, -5.74], [-1.276, 0.912, -5.73], [-7.652, 3.616, -5.722], [-2.548, 0.014, -5.714], [-2.563, 3.626, -5.706], [-5.111, 2.705, -4.479], [-6.381, 1.795, -4.485], [-5.116, 6.315, -4.478], [-6.39, 5.413, -4.486], [0.003, 6.32, -4.472], [-7.661, 2.704, -4.469], [-3.84, 5.416, -4.473], [-3.839, 1.8, -4.465], [-2.553, 6.318, -4.468], [-1.274, 1.799, -4.465], [-2.554, 2.706, -4.461], [-1.268, 5.42, -4.464], [-1.278, 4.517, -3.194], [-1.278, 0.903, -3.194], [-6.387, 4.517, -3.194], [-6.387, 0.903, -3.194], [-3.832, 4.517, -3.194], [-3.832, 0.903, -3.194], [0.0, 0.0, -3.194], [0.0, 3.613, -3.194], [-5.11, 0.0, -3.194], [-5.11, 3.613, -3.194], [-2.555, 0.0, -3.194], [-2.555, 3.613, -3.194], [0.0, 6.323, -1.916], [0.0, 2.71, -1.916], [-5.11, 6.323, -1.916], [-5.11, 2.71, -1.916], [-2.555, 6.323, -1.916], [-2.555, 2.71, -1.916], [-6.387, 1.807, -1.916], [-6.387, 5.42, -1.916], [-3.832, 1.807, -1.916], [-3.832, 5.42, -1.916], [-1.278, 1.807, -1.916], [-1.278, 5.42, -1.916], [-6.387, 0.903, -0.639], [-6.387, 4.517, -0.639], [-3.832, 0.903, -0.639], [-3.832, 4.517, -0.639], [-1.278, 0.903, -0.639], [-1.278, 4.517, -0.639], [-5.11, 3.613, -0.639], [-5.11, 7.227, -0.639], [-2.555, 3.613, -0.639], [-2.555, 7.227, -0.639], [0.0, 3.613, -0.639], [0.0, 7.227, -0.639], [-5.11, 2.71, 0.639], [-5.11, 6.323, 0.639], [-2.555, 2.71, 0.639], [-2.555, 6.323, 0.639], [-7.665, 2.71, 0.639], [-7.665, 6.323, 0.639], [-3.832, 5.42, 0.639], [-3.832, 1.807, 0.639], [-1.278, 5.42, 0.639], [-1.278, 1.807, 0.639], [-6.387, 5.42, 0.639], [-6.387, 1.807, 0.639], [-3.832, 4.517, 1.916], [-3.832, 0.903, 1.916], [-1.278, 4.517, 1.916], [-1.278, 0.903, 1.916], [-6.387, 4.517, 1.916], [-6.387, 0.903, 1.916], [-2.555, 0.0, 1.916], [-2.555, 3.613, 1.916], [0.0, 0.0, 1.916], [0.0, 3.613, 1.916], [-5.11, 0.0, 1.916], [-5.11, 3.613, 1.916], [-2.555, 6.323, 3.194], [-2.555, 2.71, 3.194], [0.0, 6.323, 3.194], [0.0, 2.71, 3.194], [-5.11, 6.323, 3.194], [-5.11, 2.71, 3.194], [-1.278, 1.807, 3.194], [-1.278, 5.42, 3.194], [-6.387, 1.807, 3.194], [-6.387, 5.42, 3.194], [-3.832, 1.807, 3.194], [-3.832, 5.42, 3.194], [-2.54, 0.006, 4.462], [-3.834, 4.513, 4.461], [-5.115, 3.607, 4.462], [-2.549, 3.612, 4.463], [-5.112, -0.004, 4.473], [-3.827, 0.898, 4.465], [-1.267, 0.907, 4.475], [-6.384, 0.902, 4.478], [-1.268, 4.515, 4.47], [-6.388, 4.508, 4.477], [-7.658, -0.0, 4.485], [-7.658, 3.601, 4.484], [-3.837, 5.431, 5.705], [-3.82, 1.819, 5.708], [-1.262, 5.42, 5.725], [-5.108, 2.707, 5.731], [-2.55, 2.717, 5.725], [-2.548, 6.322, 5.735], [-5.108, 6.321, 5.742], [-6.385, 1.791, 5.766], [-1.266, 1.806, 5.77], [-7.649, 2.699, 5.768], [0.007, 6.31, 5.773], [-6.386, 5.405, 5.784], [-5.143, 3.63, 6.999], [-2.54, 0.028, 7.004], [-3.86, 4.504, 6.986], [-2.559, 3.622, 7.03], [-1.27, 4.494, 7.03], [-3.818, 0.888, 7.029], [-6.382, 0.854, 7.061], [-1.283, 0.895, 7.045], [-5.115, 7.214, 7.059], [-7.644, 3.591, 7.083], [-0.015, 0.013, 7.086], [-6.401, 4.517, 7.078], [-3.769, 2.013, 8.014], [-3.895, 5.548, 8.023], [-1.281, 5.523, 8.062], [-5.05, 2.683, 8.184], [-2.583, 2.753, 8.244], [-2.594, 6.174, 8.263], [-6.34, 1.761, 8.306], [-5.085, 6.309, 8.301], [-7.638, 2.664, 8.317], [-1.379, 1.829, 8.408], [-0.085, 6.294, 8.437], [-6.365, 5.465, 8.46], [-5.216, 3.162, 9.608], [-7.066, 3.123, 9.661], [-2.522, 6.601, 9.757], [-1.745, 0.897, 9.798], [-0.758, 6.783, 9.969], [-6.165, 4.561, 9.949], [-6.106, 1.754, 10.117], [-4.538, 4.288, 10.81], [-4.553, 2.093, 10.87], [-3.259, 0.887, 10.942], [-1.215, 5.425, 10.931], [-3.186, 5.461, 10.959], [-7.572, 4.142, 10.95], [-2.185, 3.106, 11.351], [-5.292, 6.78, 10.642], [-0.781, 0.941, 11.154], [-7.432, 2.246, 11.109], [-0.818, 6.795, 12.193], [-6.017, 4.638, 11.828], [-4.797, 3.218, 12.234], [-5.956, 1.81, 11.961], [-2.142, 0.756, 12.346], [-3.429, 6.822, 12.199], [-2.147, 5.613, 12.371], [-7.059, 3.262, 12.396], [-7.392, 6.793, 13.493], [-3.465, 3.203, 13.351], [-5.981, 5.874, 13.08], [-2.126, 1.959, 13.536], [-5.974, 0.548, 13.14], [-2.142, 4.437, 13.594], [-4.56, 6.814, 13.496], [-0.812, 3.208, 13.401], [-2.16, 6.84, 14.688], [-6.018, 3.175, 14.812], [-4.875, 0.953, 14.566], [-0.712, 4.243, 14.749], [-7.041, 5.422, 14.557], [-3.607, 2.186, 14.722], [-7.094, 0.934, 14.563], [-3.622, 4.188, 14.726], [-4.916, 5.409, 14.539], [-0.726, 2.135, 14.738], [-4.63, 6.789, 15.641], [-0.87, 3.187, 16.115], [-5.98, 0.757, 15.886], [-2.148, 4.422, 15.879], [-5.974, 5.607, 15.894], [-2.147, 1.971, 15.909], [-7.319, 6.791, 15.669], [-3.43, 3.191, 16.116], [-7.32, 3.177, 17.314], [-3.434, 6.804, 16.87], [-5.972, 1.993, 17.091], [-2.146, 5.587, 17.074], [-5.978, 4.37, 17.101], [-2.148, 0.805, 17.105], [-4.628, 3.176, 17.344], [-0.865, 6.8, 16.871], [-2.158, 3.222, 18.298], [-6.016, 6.786, 18.177], [-4.873, 4.563, 18.421], [-0.71, 0.626, 18.239], [-7.04, 1.807, 18.426], [-3.603, 5.797, 18.262], [-7.092, 4.543, 18.423], [-3.621, 0.573, 18.262], [-4.914, 1.794, 18.446], [-0.724, 5.746, 18.247], [-4.561, 3.197, 19.491], [-0.81, 6.816, 19.586], [-5.974, 4.157, 19.848], [-2.14, 0.816, 19.393], [-5.98, 2.254, 19.906], [-2.123, 5.563, 19.449], [-7.39, 3.175, 19.494], [-3.462, 6.81, 19.634]]}}, {"contact_face": "(110)", "contact_strains_percent": [-2.3, -2.3], "area_angstrom2": 36.9, "formula": "B114N56Sc5", "electron_barrier_eV": 3.09, "hole_barrier_eV": 2.69, "interface_energy_J_per_m2": 3.39, "rough_electron_barriers_at_the_semiconductors_upper_and_lower_faces_from_the_field_in_its_middle_eV": [2.91, 3.27], "k_mesh": [6, 4, 1], "largest_force_eV_per_angstrom": 0.304, "relaxation_settled": true, "thickest_mixed_layer_angstrom": 0.0, "contact_atoms": 63, "contact_atoms_over_3.6_angstrom_from_the_semiconductors": 39, "structure_from_the_learned_potential": {"lattice_angstrom": [[5.11, 0.0, 0.0], [0.0, 7.227, 0.0], [-1.286, 1.218, 31.53]], "species": ["B", "B", "B", "B", "B", "B", "B", "B", "B", "B", "B", "B", "Sc", "B", "B", "B", "B", "B", "N", "B", "B", "B", "B", "N", "N", "N", "B", "N", "N", "N", "N", "B", "B", "B", "N", "B", "B", "N", "N", "N", "B", "B", "B", "B", "N", "N", "N", "B", "N", "B", "B", "N", "N", "B", "B", "B", "N", "N", "N", "N", "N", "N", "B", "B", "B", "B", "N", "N", "N", "N", "B", "B", "B", "B", "N", "N", "N", "N", "B", "B", "B", "B", "N", "N", "N", "N", "B", "B", "B", "B", "N", "N", "N", "N", "B", "B", "B", "B", "N", "N", "N", "N", "B", "B", "B", "B", "N", "B", "B", "N", "N", "B", "B", "N", "B", "B", "N", "N", "B", "B", "N", "N", "N", "N", "N", "B", "B", "B", "B", "N", "B", "B", "B", "B", "B", "Sc", "B", "B", "B", "B", "B", "B", "B", "B", "B", "B", "B", "B", "Sc", "B", "B", "B", "B", "B", "B", "B", "B", "B", "B", "B", "B", "Sc", "B", "B", "B", "B", "B", "B", "B", "B", "B", "B", "B", "B", "Sc"], "cartesian_positions_angstrom": [[3.4, 0.693, -13.923], [1.71, 0.694, -13.921], [2.557, 4.327, -13.65], [4.268, 6.536, -13.357], [0.846, 6.536, -13.356], [0.842, 2.039, -13.259], [4.268, 2.035, -13.257], [3.461, 5.289, -12.601], [1.655, 5.286, -12.601], [3.459, 3.361, -12.56], [1.652, 3.362, -12.558], [5.115, 0.605, -12.43], [2.557, 0.359, -11.509], [3.737, 4.445, -11.168], [1.375, 4.447, -11.166], [2.555, 3.215, -11.056], [5.112, 0.481, -10.628], [5.115, 3.78, -10.551], [2.557, 2.112, -10.104], [1.162, 1.606, -9.663], [3.953, 1.607, -9.662], [3.827, 5.474, -9.624], [1.275, 5.469, -9.623], [2.548, 6.301, -9.607], [5.109, 6.357, -9.607], [5.113, 2.704, -9.554], [2.556, 7.193, -8.324], [1.272, 4.49, -8.318], [3.827, 4.495, -8.314], [1.269, 0.861, -8.29], [3.839, 0.864, -8.288], [5.109, 7.195, -8.276], [-0.005, 3.58, -8.274], [2.55, 3.776, -8.078], [2.546, 2.697, -7.057], [1.263, 1.785, -7.04], [3.834, 1.787, -7.038], [-0.006, 2.692, -7.021], [0.0, 6.298, -7.011], [2.552, 6.307, -7.013], [1.276, 5.423, -6.994], [3.833, 5.428, -6.988], [2.552, -0.004, -5.744], [-0.001, 0.001, -5.739], [3.826, 0.896, -5.754], [1.278, 0.899, -5.754], [1.276, 4.507, -5.742], [-0.003, 3.604, -5.741], [3.827, 4.508, -5.738], [2.552, 3.618, -5.716], [3.832, 1.802, -4.474], [2.551, 2.706, -4.473], [2.555, 6.326, -4.469], [1.272, 1.803, -4.471], [1.278, 5.422, -4.461], [3.836, 5.426, -4.46], [5.113, 6.328, -4.471], [-0.004, 2.711, -4.472], [3.832, 4.517, -3.194], [3.832, 0.903, -3.194], [1.278, 4.517, -3.194], [1.278, 0.903, -3.194], [0.0, 0.0, -3.194], [0.0, 3.613, -3.194], [2.555, 0.0, -3.194], [2.555, 3.613, -3.194], [0.0, 6.323, -1.916], [0.0, 2.71, -1.916], [2.555, 6.323, -1.916], [2.555, 2.71, -1.916], [1.278, 1.807, -1.916], [1.278, 5.42, -1.916], [3.832, 1.807, -1.916], [3.832, 5.42, -1.916], [1.278, 0.903, -0.639], [1.278, 4.517, -0.639], [3.832, 0.903, -0.639], [3.832, 4.517, -0.639], [2.555, 3.613, -0.639], [2.555, 7.227, -0.639], [5.11, 3.613, -0.639], [5.11, 7.227, -0.639], [2.555, 2.71, 0.639], [2.555, 6.323, 0.639], [0.0, 2.71, 0.639], [0.0, 6.323, 0.639], [3.832, 5.42, 0.639], [3.832, 1.807, 0.639], [1.278, 5.42, 0.639], [1.278, 1.807, 0.639], [3.832, 4.517, 1.916], [3.832, 0.903, 1.916], [1.278, 4.517, 1.916], [1.278, 0.903, 1.916], [0.0, 0.0, 1.916], [0.0, 3.613, 1.916], [2.555, 0.0, 1.916], [2.555, 3.613, 1.916], [0.0, 6.323, 3.194], [0.0, 2.71, 3.194], [2.555, 6.323, 3.194], [2.555, 2.71, 3.194], [1.278, 1.807, 3.194], [1.278, 5.42, 3.194], [3.832, 1.807, 3.194], [3.832, 5.42, 3.194], [1.269, 0.904, 4.458], [-0.006, 0.013, 4.451], [2.549, 0.016, 4.449], [3.827, 0.887, 4.467], [3.838, 4.506, 4.47], [5.104, 3.601, 4.493], [2.572, 3.602, 4.491], [1.281, 4.511, 4.513], [1.276, 5.586, 5.538], [3.836, 1.779, 5.734], [5.095, 2.688, 5.748], [2.575, 2.685, 5.742], [3.828, 5.376, 5.746], [1.28, 1.811, 5.756], [0.0, 6.293, 5.778], [2.548, 6.298, 5.776], [1.267, 0.935, 6.986], [3.825, 0.928, 7.039], [3.828, 4.508, 7.044], [0.011, 0.076, 7.057], [2.528, 0.077, 7.057], [2.678, 3.376, 7.152], [4.987, 3.383, 7.156], [1.28, 3.816, 7.62], [3.832, 2.159, 8.131], [3.838, 5.527, 8.118], [0.366, 6.35, 8.518], [2.189, 6.35, 8.52], [1.28, 4.722, 8.777], [1.279, 1.974, 9.007], [4.703, 5.4, 9.602], [2.967, 5.398, 9.598], [3.829, 1.929, 9.929], [0.411, 6.824, 10.23], [2.152, 6.816, 10.238], [0.474, 4.198, 10.348], [2.088, 4.203, 10.356], [2.92, 0.859, 11.019], [4.755, 0.869, 11.015], [4.759, 2.92, 11.033], [2.916, 2.928, 11.039], [1.27, 5.557, 11.195], [3.827, 5.544, 11.993], [0.445, 1.896, 12.206], [2.116, 1.895, 12.208], [1.269, 5.546, 12.838], [2.994, 0.585, 12.84], [2.989, 3.233, 12.828], [4.673, 3.231, 12.826], [4.671, 0.592, 12.84], [3.824, 1.916, 13.678], [2.176, 4.391, 13.73], [2.18, 6.665, 13.74], [0.371, 4.386, 13.73], [0.369, 6.67, 13.743], [1.276, 1.913, 14.58], [2.983, 5.524, 14.832], [4.676, 5.522, 14.833], [3.824, 1.925, 15.414], [0.42, 4.172, 15.498], [0.419, 6.875, 15.494], [2.126, 6.875, 15.496], [2.131, 4.179, 15.503], [1.267, 5.523, 16.246], [4.741, 0.835, 16.402], [4.738, 3.001, 16.436], [2.912, 0.835, 16.404], [2.918, 3.005, 16.439], [3.826, 5.519, 17.167]]}, "structure_relaxed_in_r2scan": {"lattice_angstrom": [[5.11, 0.0, 0.0], [0.0, 7.227, 0.0], [-1.295, 1.151, 31.467]], "species": ["B", "B", "B", "B", "B", "B", "B", "B", "B", "B", "B", "B", "Sc", "B", "B", "B", "B", "B", "N", "B", "B", "B", "B", "N", "N", "N", "B", "N", "N", "N", "N", "B", "B", "B", "N", "B", "B", "N", "N", "N", "B", "B", "B", "B", "N", "N", "N", "B", "N", "B", "B", "N", "N", "B", "B", "B", "N", "N", "N", "N", "N", "N", "B", "B", "B", "B", "N", "N", "N", "N", "B", "B", "B", "B", "N", "N", "N", "N", "B", "B", "B", "B", "N", "N", "N", "N", "B", "B", "B", "B", "N", "N", "N", "N", "B", "B", "B", "B", "N", "N", "N", "N", "B", "B", "B", "B", "N", "B", "B", "N", "N", "B", "B", "N", "B", "B", "N", "N", "B", "B", "N", "N", "N", "N", "N", "B", "B", "B", "B", "N", "B", "B", "B", "B", "B", "Sc", "B", "B", "B", "B", "B", "B", "B", "B", "B", "B", "B", "B", "Sc", "B", "B", "B", "B", "B", "B", "B", "B", "B", "B", "B", "B", "Sc", "B", "B", "B", "B", "B", "B", "B", "B", "B", "B", "B", "B", "Sc"], "cartesian_positions_angstrom": [[3.395, 0.737, -13.881], [1.725, 0.737, -13.88], [2.556, 4.342, -13.589], [4.27, 6.586, -13.323], [0.846, 6.588, -13.322], [0.849, 2.058, -13.187], [4.267, 2.061, -13.189], [3.454, 5.35, -12.578], [1.659, 5.352, -12.577], [3.452, 3.361, -12.455], [1.662, 3.359, -12.455], [5.11, 0.63, -12.369], [2.556, 0.435, -11.502], [3.792, 4.54, -11.157], [1.32, 4.539, -11.157], [2.556, 3.384, -10.919], [5.111, 0.52, -10.609], [5.111, 3.774, -10.545], [2.557, 2.441, -9.774], [1.153, 1.694, -9.588], [3.959, 1.692, -9.585], [3.829, 5.53, -9.615], [1.286, 5.528, -9.614], [2.557, 6.369, -9.596], [5.113, 6.418, -9.612], [5.11, 2.757, -9.518], [2.553, 7.232, -8.315], [1.286, 4.527, -8.326], [3.816, 4.527, -8.329], [1.262, 0.898, -8.271], [3.846, 0.894, -8.269], [5.11, 7.216, -8.268], [-0.004, 3.652, -8.261], [2.551, 3.634, -8.295], [2.554, 2.707, -7.052], [1.271, 1.806, -7.026], [3.836, 1.805, -7.025], [-0.002, 2.72, -7.011], [-0.002, 6.304, -7.018], [2.554, 6.318, -7.019], [1.284, 5.418, -7.021], [3.823, 5.417, -7.024], [2.555, -0.0, -5.751], [0.002, -0.004, -5.748], [3.833, 0.903, -5.742], [1.278, 0.905, -5.742], [1.282, 4.512, -5.741], [-0.002, 3.617, -5.743], [3.827, 4.515, -5.741], [2.556, 3.613, -5.754], [3.835, 1.807, -4.471], [2.556, 2.71, -4.474], [2.553, 6.324, -4.468], [1.278, 1.806, -4.471], [1.276, 5.422, -4.47], [3.831, 5.423, -4.469], [5.109, 6.326, -4.468], [0.002, 2.713, -4.467], [3.832, 4.517, -3.194], [3.832, 0.903, -3.194], [1.278, 4.517, -3.194], [1.278, 0.903, -3.194], [0.0, 0.0, -3.194], [0.0, 3.613, -3.194], [2.555, 0.0, -3.194], [2.555, 3.613, -3.194], [0.0, 6.323, -1.916], [0.0, 2.71, -1.916], [2.555, 6.323, -1.916], [2.555, 2.71, -1.916], [1.278, 1.807, -1.916], [1.278, 5.42, -1.916], [3.832, 1.807, -1.916], [3.832, 5.42, -1.916], [1.278, 0.903, -0.639], [1.278, 4.517, -0.639], [3.832, 0.903, -0.639], [3.832, 4.517, -0.639], [2.555, 3.613, -0.639], [2.555, 7.227, -0.639], [5.11, 3.613, -0.639], [5.11, 7.227, -0.639], [2.555, 2.71, 0.639], [2.555, 6.323, 0.639], [0.0, 2.71, 0.639], [0.0, 6.323, 0.639], [3.832, 5.42, 0.639], [3.832, 1.807, 0.639], [1.278, 5.42, 0.639], [1.278, 1.807, 0.639], [3.832, 4.517, 1.916], [3.832, 0.903, 1.916], [1.278, 4.517, 1.916], [1.278, 0.903, 1.916], [0.0, 0.0, 1.916], [0.0, 3.613, 1.916], [2.555, 0.0, 1.916], [2.555, 3.613, 1.916], [0.0, 6.323, 3.194], [0.0, 2.71, 3.194], [2.555, 6.323, 3.194], [2.555, 2.71, 3.194], [1.278, 1.807, 3.194], [1.278, 5.42, 3.194], [3.832, 1.807, 3.194], [3.832, 5.42, 3.194], [1.278, 0.901, 4.455], [0.0, 0.014, 4.456], [2.554, 0.012, 4.458], [3.831, 0.883, 4.459], [3.831, 4.515, 4.472], [5.091, 3.6, 4.502], [2.568, 3.602, 4.501], [1.274, 4.511, 4.507], [1.276, 5.583, 5.544], [3.828, 1.771, 5.739], [5.09, 2.685, 5.744], [2.57, 2.69, 5.744], [3.832, 5.396, 5.75], [1.276, 1.814, 5.767], [0.008, 6.307, 5.76], [2.544, 6.305, 5.762], [1.277, 0.95, 6.99], [3.833, 0.925, 7.036], [3.833, 4.534, 7.037], [0.026, 0.083, 7.071], [2.529, 0.084, 7.071], [2.682, 3.386, 7.146], [4.983, 3.386, 7.145], [1.277, 3.832, 7.6], [3.832, 2.151, 8.122], [3.834, 5.547, 8.118], [0.364, 6.339, 8.514], [2.192, 6.339, 8.515], [1.277, 4.692, 8.792], [1.278, 1.97, 9.002], [4.718, 5.375, 9.581], [2.951, 5.374, 9.579], [3.829, 1.911, 9.934], [0.412, 6.824, 10.244], [2.146, 6.817, 10.25], [0.469, 4.166, 10.348], [2.087, 4.17, 10.35], [2.91, 0.862, 11.035], [4.761, 0.869, 11.033], [4.758, 2.895, 11.053], [2.91, 2.9, 11.054], [1.268, 5.554, 11.183], [3.833, 5.516, 11.941], [0.442, 1.883, 12.256], [2.13, 1.883, 12.268], [1.26, 5.53, 12.823], [3.002, 0.543, 12.855], [2.999, 3.245, 12.845], [4.67, 3.228, 12.853], [4.668, 0.56, 12.861], [3.805, 1.9, 13.679], [2.196, 4.428, 13.736], [2.197, 6.596, 13.746], [0.362, 4.404, 13.745], [0.362, 6.622, 13.756], [1.267, 1.89, 14.659], [2.98, 5.508, 14.911], [4.682, 5.509, 14.911], [3.813, 1.913, 15.408], [0.42, 4.141, 15.513], [0.422, 6.879, 15.505], [2.114, 6.872, 15.503], [2.117, 4.148, 15.512], [1.258, 5.507, 16.237], [4.728, 0.842, 16.382], [4.726, 2.969, 16.431], [2.912, 0.833, 16.384], [2.915, 2.978, 16.434], [3.82, 5.488, 17.228]]}}], "notes_on_the_results": {"notes": ["the search could add or remove atoms at the chemical potentials given, as if from a reservoir, and the interface energy includes what that gained; had the two crystals been their only source, with pure elements left over, the same cells would give 3.50 J/m², or less if those elements reacted in turn"]}, "run_times": ["structure search with the learned potential PET-MAD, 3 runs (175 to 270 atoms): 1,256 to 1,719 s each on 16 vCPUs (AMD EPYC).", "r²SCAN relaxation in our DFT code, 2 runs (175 to 270 atoms): 237 to 332 s each on 16 vCPUs (Intel Xeon).", "r²SCAN single point in our DFT code (270 atoms): 1,445 s on 16 vCPUs (Intel Xeon).", "r²SCAN single point in our DFT code (175 atoms): 152 s on 16 vCPUs (Intel Xeon)."]}